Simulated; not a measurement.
{"formula": "TlEuMo2O8", "space_group": "P4/nnc", "property": "relaxed structure and formation energy", "method": {"name": "r²SCAN", "program": "our DFT code", "known_error": "On oxides and halides in our tests, it missed measured formation enthalpies by 0.07 eV per atom and volumes by 1% on average. Its competing phases and elements may have used any of our builds. Put on one zero, their energies agreed within 0.13 meV per atom in nine of ten, but about one magnetic run in fifty ended in another state."}, "notes": ["A learned potential took the relaxation's first steps, and DFT finished it. No distortion of lower symmetry was looked for, except any that an order of spins or orbitals brings, so the crystal may be unstable against one.", "The values with spin–orbit coupling rest on a further run, with no atom moved and the spins started along c. All the others leave it out. In our tests on six compounds, our DFT code and VASP differed by 0.01 eV per atom on average in the coupling's effect on the formation energy.", "The hull is built from a list of measured and predicted phases of these elements, in the same method. Most of those were relaxed by a learned potential and then loosely by DFT, which in a few left the potential's cell as it was.", "In our tests the cohesive energies of 22 transition metals missed by 0.4 eV per atom on average, and a compound carries its elements' errors in proportion.", "Without spin–orbit coupling, which lowers free atoms of Tl, Pb, Bi and Po, the cohesive energy is too high.", "Through its 8 O, Tl shares edges with 4 Eu, and corners with 8 Mo. Through its 8 O, Eu shares edges with 4 Tl, and corners with 8 Mo. Through its 4 O, Mo shares corners with 4 Tl and 4 Eu.", "r²SCAN puts Eu's filled 4f levels too high, which narrows the gap of a compound of divalent Eu or closes it, and its volume can be 5% too small. It also binds trivalent Eu too weakly, by about 0.6 eV for each Eu atom beyond its usual error, in our test against measurement.", "Beside the open 4f shell of trivalent Ce, Eu or Yb, the gap in r²SCAN usually opens at the 4f levels, and was 4 to 8 times too narrow in our tests on five oxides.", "r²SCAN can choose the wrong magnetic order, or give one to a crystal that really has none."], "caution": "Some of these results are doubtful; see the notes after them.", "structure": {"origin_choice": 2, "cell": {"a": 6.261, "c": 9.482}, "sites": [["Tl", "2a", 0.25, 0.25, 0.25], ["Eu", "2b", 0.25, 0.25, 0.75], ["Mo", "4d", 0.25, 0.75, 0], ["O", "16k", 0.0537, 0.637, 0.1116]], "relaxed_in": "r²SCAN", "before_relaxation": {"source": "a calculated one from the Materials Project", "space_group": "P4/nnc", "origin_choice": 2, "cell": {"a": 6.369, "c": 9.638}, "sites": [["Tl", "2a", 0.25, 0.25, 0.25], ["Eu", "2b", 0.25, 0.25, 0.75], ["Mo", "4d", 0.25, 0.75, 0], ["O", "16k", 0.0511, 0.6408, 0.1114]]}}, "values": {"formation_energy_eV_per_atom": -2.293, "energy_above_hull_meV_per_atom": 0, "cohesive_energy_eV_per_atom": 5.48, "band_gap_eV": 0.47, "gap_is_direct": false, "least_direct_gap_eV": 0.63, "density_g_per_cm3": 6.04, "volume_Å3_per_atom": 15.49, "magnetic_order": "ferromagnetic", "kind_of_order_is_decided_in_this_method": false, "net_moment_μB_per_formula_unit": 6.0, "formation_energy_with_spin_orbit_eV_per_atom": -2.283, "band_gap_with_spin_orbit_eV": 0.49, "dimensions_of_bonding": 3, "is_polar": false, "nearest_neighbours_Å": {"Mo–O": 1.77, "Eu–O": 2.42, "Tl–O": 3.02}, "neighbours": {"Tl": "8 O at 3.02 Å", "Eu": "8 O at 2.42 Å [EuO₈ square antiprism]", "Mo": "4 O at 1.77 Å [MoO₄ tetrahedron]", "O": "1 Mo at 1.77 Å, 1 Eu at 2.42 Å and 1 Tl at 3.02 Å"}, "shortest_distances_of_other_pairs_Å": {"Tl–Mo": 3.93, "Eu–Mo": 3.93}, "lowest_mixture_of_other_formulas": [{"formula": "Eu2Mo3O12", "space_group": "C2/c", "share_of_atoms": 0.708, "formation_energy_eV_per_atom": -2.518, "structure_is_from": "the Materials Project"}, {"formula": "Tl2MoO4", "space_group": "C2", "share_of_atoms": 0.292, "formation_energy_eV_per_atom": -1.676, "structure_is_from": "the Materials Project"}], "energy_above_that_mixture_meV_per_atom": -21}, "notes_on_the_results": {"notes": ["Another state ties with parallel spins, which are shown by convention.", "The lowest orders that were compared lie within 1 meV per magnetic atom of each other, so in this method the crystal would order only below about 10 K, if at all, unless other pairs of spins couple more strongly.", "The formation energy is relative to hcp Tl, distorted bcc Eu (antiferromagnetic in r²SCAN), bcc Mo and O₂ molecules.", "Another structure of this formula, one from the Materials Project in space group Pbcn, lies 2 meV per atom below the crystal, which counts as a tie, and its volume is about 4% larger.", "The relaxed crystal is itself among the listed phases, one from the Materials Project, and the Materials Project or the COD lists a sample in its space group.", "Its Eu has a moment of about 6 μB, which marks it as trivalent, or nearly so. The real trivalent ion has no moment in its ground state, since its orbital moment, which is left out here, cancels its spin. r²SCAN also puts its one empty majority-spin 4f level at or just above the Fermi level, which closes any real gap or makes it far too narrow.", "The magnetic order is undecided, since the lowest states are too close to rank with confidence.", "The gap depends on the order: in r²SCAN and on the same k-points, another state, with opposed spins and no net moment, has a gap that is 0.16 eV wider.", "The band gap is indirect, from a point near k = (0.5, 0.26, 0.5) to Γ. Both edges of the gap belong to the majority spin. The least direct gap within one spin lies at Γ. Here k is in the reciprocal axes of the conventional cell."]}, "run_times": {"relaxation_and_ground_state": ["The learned potential PET-OMat, first guess at the structure, which DFT may not use (24 atoms): 10 s on 4 vCPUs (Intel Xeon).", "Our DFT code, r²SCAN single point, 2 runs (24 atoms, spin-polarised): 23 s (36 k-points) and 25 s (64 k-points, light settings) on 4 vCPUs (AMD EPYC).", "Our DFT code, r²SCAN single point, 6 runs (spin-polarised): from 9 s (24 atoms, 75 k-points, light settings) to 28 s (48 atoms, 32 k-points, light settings) on 16 vCPUs (AMD EPYC), summing to 1.9 min.", "Our DFT code, r²SCAN relaxation, 4 runs (spin-polarised): from 15 s (24 atoms, 100 k-points, 2 steps) to 52 s (48 atoms, 54 k-points, 2 steps) on 16 vCPUs (AMD EPYC), summing to 1.9 min.", "Our DFT code, r²SCAN single point with band energies, 3 runs (24 atoms, spin-polarised): from 13 s (36 k-points, bands at 16 k-points) to 24 s (108 k-points, bands at 60 k-points) on 16 vCPUs (AMD EPYC), summing to 58 s.", "Our DFT code, r²SCAN+SOC single point with band energies (24 atoms, 36 k-points, bands at 16 k-points): 36 s on 16 vCPUs (AMD EPYC).", "Together these used 88 vCPU-minutes."]}}